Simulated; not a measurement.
{"formula": "LaInAl", "space_group": "Pnma", "property": "electric field gradients and quadrupole couplings", "method": {"name": "r²SCAN", "program": "dft", "known_error": "In our tests on 74 crystals, none a known magnet or with a U, 83 quadrupole couplings lay typically 10% from the measured ones, but small ones can be far off, and in four salts with nearly degenerate d orbitals Fe's Mössbauer splittings were mostly 1.6 to 3 times too large."}, "notes": ["The gradients are for atoms at rest. Vzz is the tensor's principal value of largest size. A coupling is the size of eQVzz/h, for the isotope's tabulated quadrupole moment Q (Stone, IAEA, INDC(NDS)-0833, 2021).", "Spin–orbit coupling is left out, which can move the gradients at and beside In. In our tests it moved some heavy elements' by next to nothing, and Bi's in Bi₂Se₃ by over half.", "The gradients are those of the magnetic state, whose order, uneven filling of the orbitals or slight distortion can give a site a gradient or an asymmetry that the structure's symmetry forbids. Where it makes a site's atoms differ, the largest is given. An NQR line leaves out the hyperfine field of that order, which would split it."], "caution": "Some of these results are doubtful; see the notes after them.", "values": {"sites": {"La": {"Vzz_1e21_V_per_m2": 1.29, "asymmetry": 0.72, "isotope": "139La", "quadrupole_coupling_size_MHz": 6.4, "highest_NQR_line_MHz": 1.3}, "In": {"Vzz_1e21_V_per_m2": 7.11, "asymmetry": 0.14, "isotope": "115In", "quadrupole_coupling_size_MHz": 133, "highest_NQR_line_MHz": 22.1}, "Al": {"Vzz_1e21_V_per_m2": 1.43, "asymmetry": 0.25, "Vzz_axis": "at 62° to its shortest bond (to In)", "isotope": "27Al", "quadrupole_coupling_size_MHz": 5.07, "highest_NQR_line_MHz": 1.5}}}, "structure": {"cell": {"a": 7.68, "b": 4.654, "c": 8.784}, "sites": [["La", "4c", 0.0027, 0.25, 0.1914], ["In", "4c", 0.1849, 0.25, 0.5848], ["Al", "4c", 0.2989, 0.25, 0.9087]], "relaxed_in": "r²SCAN", "starting_structure": "a calculated one from the Alexandria database"}, "ground_state": {"method": "r²SCAN", "program": "dft", "energy_above_hull_meV_per_atom": 38, "magnetic_order": "ferromagnetic"}, "notes_on_the_results": {"notes": ["By Löwdin's projections, Al's p orbital along the axis of Vzz holds 0.67 electrons, and the two across it 0.75 each on average. These counts move charge from anions to cations, so they compare only between sites with like neighbours, and to about 0.03 electron. In our tests an imbalance of under 0.2 electron followed the gradient poorly.", "At La and In, a coarser mesh of k-points may change the gradient by up to a quarter, or by 0.04 × 10²¹ V/m² where it is small.", "The remaining notes are on the crystal's structure and ground state.", "DFT often gives a metal weak moments that the real one lacks, so this one's may not be real."]}, "run_times": {"this_property": ["r²SCAN single point with electric field gradients, 2 runs (12 atoms, spin-polarised): 70 s (320 k-points) and 94 s (600 k-points) on 16 vCPUs (Intel Xeon).", "r²SCAN single point (12 atoms, 320 k-points, spin-polarised): 60 s on 16 vCPUs (Intel Xeon).", "Together these used 60 vCPU-minutes."]}}